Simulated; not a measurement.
{"formula": "MnHf(SO4)3", "space_group": "R3c", "property": "altermagnetism and spin splitting", "method": {"name": "r²SCAN+U (U = 1.7 eV on Mn)", "program": "dft", "known_error": "Its classing of a given order agreed with a second analysis for all 137 antiferromagnets in our tests, and r²SCAN overstated the largest splitting by 40% in the one metal that we set against photoemission (Yang et al., arXiv:2405.12575)."}, "notes": ["In the calculated order, spins are opposed in all of the Mn–Mn pairs at 6.39 Å and in none at 8.63 Å. The real crystal's pattern can be another.", "The remaining notes are on the crystal's structure and ground state.", "In our tests on oxides of divalent Mn or Ni, the gap in r²SCAN with a U was mostly too narrow, by up to 1.8 eV.", "r²SCAN+U can choose the wrong magnetic order, or give one to a crystal that really has none."], "structure": {"cell": {"a": 8.633, "c": 23.951}, "sites": [["Mn", "6a", 0, 0, 0.0066], ["Hf", "6a", 0, 0, 0.2068], ["S", "18b", 0.0474, 0.3787, 0.273], ["O", "18b", 0.0636, 0.2228, 0.5611], ["O", "18b", 0.0566, 0.2162, 0.2558], ["O", "18b", 0.1251, 0.4669, 0.6227], ["O", "18b", 0.171, 0.4521, 0.3223]], "relaxed_in": "r²SCAN+U (U = 1.7 eV on Mn)", "starting_structure": "a guess, made by putting other elements into another crystal's structure, and relaxing or resizing it with learned potentials"}, "values": {"is_altermagnet": true, "largest_spin_moment_within_a_sphere_μB": 4.28, "wave_type": "g", "mean_splitting_in_the_top_1_eV_of_filled_states_eV": 0.001, "mean_splitting_in_the_bottom_1_eV_of_empty_states_eV": 0.003, "largest_splitting_in_those_filled_states_eV": 0.009, "is_clearly_below_other_sorts_of_order": true, "best_other_order_less_best_altermagnet_meV_per_magnetic_atom": 1.0}, "ground_state": {"method": "r²SCAN+U", "program": "dft", "energy_above_hull_meV_per_atom": 0, "magnetic_order": "antiferromagnetic"}, "notes_on_the_results": {"notes": ["It is an altermagnet, of g-wave type. No translation or inversion takes one spin's atoms to the other's, but a glide reflection does. So the two spins' bands are split, with a sign that changes across four surfaces through Γ. Of the orders that were searched, the best that isn't an altermagnet lies 1 meV per Mn higher. That compares the best order of each sort on the structure and k-points of the search's rougher runs, and so leaves out what each gains by relaxing. An order that alternates from cell to cell is no altermagnet. For each of the 3 distinct ways to double the cell, the one that is most like this order was also run, with no atom moved from this order's own relaxed structure. The lowest of those, which alternates across the (012) planes, lies 1 meV per Mn higher. The energy that is given for the best other order counts the lowest of the doubled cells too.", "The splittings leave out spin–orbit coupling, and are between each band and the same band of the other spin at its k-point. A mean splitting is over a mesh of 251 k-points that is skewed to keep off the planes where symmetry allows no splitting. The largest splitting found in the top 1 eV of the filled states is 0.009 eV, between −0.99 and −0.98 eV from the valence top, at a point near k = (0.18, 0.31, 1.09). Bands are paired in order of energy, which understates a splitting where they cross. Here k is in the reciprocal axes of the conventional cell."]}, "run_times": {"this_property": ["r²SCAN+U single point with band energies (34 atoms, 108 k-points, bands at 125 k-points, spin-polarised): 3.4 min on 16 vCPUs (AMD EPYC).", "r²SCAN+U single point, 4 runs (spin-polarised): from 30 s (34 atoms, 4×4×4 k-mesh) to 2.1 min (68 atoms, 32 k-points) on 16 vCPUs (AMD EPYC), summing to 5.2 min.", "Together these used 2.3 vCPU-hours."]}}